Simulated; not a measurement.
{"formula": "Ti2RhAu", "space_group": "P4/mmm", "property": "magnetic ground state among collinear orders", "method": {"name": "r²SCAN", "program": "dft", "known_error": "On metals with no moment on V to Ni or in an f shell in our tests, it told rightly whether a magnet has a net moment or is an antiferromagnet in 4 of 7, gave moments to 7 of 18 that have no magnetic order, and made weak magnets' moments several times too large. Its competing phases and elements may have used any of our builds. Put on one zero, their energies agreed within 0.13 meV per atom in nine of ten, but about one magnetic run in fifty ended in another state."}, "notes": ["The moments are spins alone, and a site's is that within a sphere whose radius is about 0.4 of its atom's shortest bond.", "The values with spin–orbit coupling rest on a further run, with no atom moved and the spins started along c. All the others leave it out.", "r²SCAN can give a metal moments that are too large, or that the real one lacks, and can choose the wrong order."], "caution": "Some of these results are doubtful; see the notes after them.", "values": {"magnetic_order": "antiferromagnetic", "kind_of_order_is_decided_in_this_method": true, "net_moment_μB_per_formula_unit": 0.0, "site_moments_μB": {"Ti": [0.6, -0.6], "Au": [0.04, -0.04]}, "with_spin_orbit": {"sizes_of_spin_moments_μB": {"Ti": 0.59}}, "without_it_on_the_same_k_points": {"sizes_of_spin_moments_μB": {"Ti": 0.6}}, "list_of_orders": [{"order": "the ground state's order (spins opposed in none of the Ti–Ti pairs at 2.92 Å, all at 3.43 Å and none at 3.99 Å)", "energy_meV_per_magnetic_atom": -14.8}, {"order": "spins opposed in none of the Ti–Ti pairs at 2.92 Å, all at 3.43 Å and all at 3.99 Å", "energy_meV_per_magnetic_atom": -14.7}, {"order": "spins opposed in none of the Ti–Ti pairs at 2.92 Å, none at 3.43 Å and all at 3.99 Å", "energy_meV_per_magnetic_atom": -0.4}, {"order": "parallel spins", "energy_meV_per_magnetic_atom": 0}]}, "structure": {"cell": {"a": 2.934, "c": 7.358}, "sites": [["Ti", "2g", 0, 0, 0.2313], ["Rh", "1c", 0.5, 0.5, 0], ["Au", "1d", 0.5, 0.5, 0.5]], "relaxed_in": "r²SCAN", "starting_structure": "a calculated one from the Alexandria database"}, "ground_state": {"method": "r²SCAN", "program": "dft", "energy_above_hull_meV_per_atom": 48}, "notes_on_the_results": {"notes": ["By their coarse meshes of k-points, the list's energies can be several meV off.", "Spins are parallel out to 2.93 Å, and opposed in all of the Ti–Ti pairs at 3.40 Å and in none at 3.95 Å. The spins form (001) layers 3.4 to 4.0 Å apart, two up and two down.", "This is the lowest state found from 13 collinear starts. The list's distances and energies, per Ti, are from rougher runs with fewer k-points, on the structure relaxed from parallel spins. With the two compared states relaxed and with the full k-points, this state lies 15.6 meV per Ti below parallel spins. The list leaves out further states, from +20 up."]}}